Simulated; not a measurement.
{"formula": "La2NiSnO6", "space_group": "R-3", "property": "refractive index and optical absorption", "method": {"name": "r²SCAN+U by independent particles, moved to HSE06's gap, without excitons, local fields, phonons or spin–orbit coupling", "program": "dft", "known_error": "We have no test on magnets, and in our tests on 54 other crystals with direct gaps over 1.2 eV, it missed the refractive index measured below the gap by 3% on average."}, "notes": ["In a magnet one shift for all transitions is crude, and those within an ion's own shell, which colour many such crystals, are missing. r²SCAN+U misplaces the f levels of La, so the transitions from or to them are unreliable.", "The onsets share the error of HSE06's gap. In our tests on 44 magnetic insulators of 3d metals, HSE06 missed the measured gap, mostly an edge of absorption, by 0.7 eV on average, and was usually too wide.", "The remaining notes are on the crystal's structure and ground state.", "In our tests on oxides of divalent Mn or Ni, the gap in r²SCAN with a U was mostly too narrow, by up to 1.8 eV.", "r²SCAN+U can choose the wrong magnetic order, or give one to a crystal that really has none."], "caution": "Some of these results are doubtful; see the notes after them.", "structure": {"cell": {"a": 5.72, "c": 13.615}, "sites": [["La", "6c", 0, 0, 0.249], ["Ni", "3a", 0, 0, 0], ["Sn", "3b", 0, 0, 0.5], ["O", "18f", 0.0032, 0.4174, 0.2503]], "relaxed_in": "r²SCAN+U (U = 2.4 eV on Ni)", "starting_structure": "a calculated one from the Alexandria database"}, "values": {"refractive_index_at_long_wavelengths": 2.07, "electronic_permittivity": 4.29, "refractive_index_at_589_nm": 2.11, "refractive_index_at_589_nm_by_polarisation": {"across c": 2.14, "along c": 2.06}, "birefringence_at_long_wavelengths": 0.073, "birefringence_at_589_nm": 0.077, "abbe_number": 37, "onset_of_direct_absorption_at_1_per_μm_eV": 5.06, "onset_above_band_gap_eV": 0.31, "onset_of_direct_absorption_at_10_per_μm_eV": 5.76, "direct_absorption_at_589_nm_per_μm": 0, "efficiency_of_an_ideal_solar_cell_0.5_μm_thick_by_direct_absorption_percent": 0.0}, "ground_state": {"method": "r²SCAN+U", "program": "dft", "energy_above_hull_meV_per_atom": 20, "magnetic_order": "antiferromagnetic"}, "notes_on_the_results": {"notes": ["Every transition is moved up by 0.95 eV, which makes the least direct gap 4.75 eV, as in HSE06. That is also its band gap.", "The transition across r²SCAN+U's least direct gap is forbidden or nearly so: its Kane energy 2|p|²/m is under 0.01 eV. The first transition at that point whose mean Kane energy is 1 eV or more lies 2.08 eV higher.", "Direct absorption that is under 1 per μm, but can still matter in a thick piece, begins at the least direct gap of 4.75 eV.", "Some polarisation reaches 1 per μm at 4.98 eV, and at 5.16 eV all of them do, a spread of 0.18 eV. By axis, it is first reached at 5.08 eV across c and 5.03 eV along c.", "Up to 12 eV, the mean ε₂, smoothed by 0.1 eV, has peaks of 5.1 at 7.1 eV and 6.2 at 9.1 eV.", "The order of its spins splits polarisations that the given structure makes alike, so the spread of the onsets is unsure, and the birefringence may owe something to that order.", "The remaining notes are on the crystal's structure and ground state.", "Another structure of this formula, one from Alexandria in space group P2_1/c, lies 16 meV per atom below the crystal.", "In rougher runs, whose k-points may differ, another magnetic order lies only 0.4 meV per Ni above the one that is given, and has a gap in r²SCAN+U that is about 0.4 eV wider."]}, "run_times": {"this_property": ["HSE06 single point with band energies (20 atoms, 24 k-points, bands at 5 k-points, spin-polarised): 60 s on 16 vCPUs (AMD EPYC).", "r²SCAN+U single point with independent-particle optics (20 atoms, 162 k-points, 205 bands, k·p interpolation between the k-points, spin-polarised): 2.5 min on 16 vCPUs (AMD EPYC).", "r²SCAN+U single point with independent-particle optics (20 atoms, 162 k-points, 1 k-point for the optics, 92 empty bands, spin-polarised): 91 s on 16 vCPUs (AMD EPYC).", "Together these used 81 vCPU-minutes."]}}